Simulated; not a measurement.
{"series": "Ions by the loss of Cl from ZrClX2, in the gas", "what_changes": "the ligand X", "about": "These values are gathered from the members' own records, and the series may have further members that aren't given here. A pair of members is compared in the methods that have both. The methods disagree on it if two put it in opposite orders, each by more than any stated margin, and it's otherwise too close to tell if one is within that margin. Signs are counted likewise. A percentage is null where the mean size is within the margin. Agreement between methods doesn't show that they're right.", "quantities": [{"quantity": "the threshold at 0 K of dissociative attachment, with the electron on what is lost, in eV", "methods_and_checks": ["A threshold is the least energy that an electron has to bring for the parts at rest, with no barrier or resonance calculated, and a negative one means that the step gives out energy. Single points in PySCF, in a triple-zeta basis with diffuse functions (quadruple zeta for CCSD(T)), on ωB97X-D3(BJ) structures, with a shared spin–orbit shift and, unless the value is vertical, zero-point energy. A member may never have been made. Each ion has the lowest form that any start reached. Other isomers weren't searched for, and may lie lower. Thresholds of attachment aren't checked against measurements."], "members": [{"member": "e⁻ + ZrCp2Cl → ZrCp2 + Cl⁻ (X = Cp)", "ωB97M-V": 1.69, "PBE0-D3(BJ)": 1.64, "r²SCAN-D4": 1.64, "B2GP-PLYP-D3(BJ)": 1.82}, {"member": "e⁻ + ZrH2Cl → ZrH2 + Cl⁻ (X = H)", "note": "ZrH2Cl keeps 1 imaginary mode, of up to 67i cm⁻¹, which pushing the atoms that way didn't remove.", "ωB97M-V": 1.77, "PBE0-D3(BJ)": 1.73, "r²SCAN-D4": 1.72, "B2GP-PLYP-D3(BJ)": 1.88, "CCSD(T)": 1.88}, {"member": "e⁻ + ZrF2Cl → ZrF2 + Cl⁻ (X = F)", "note": "The singlet of ZrF2 lies too close to its triplet to be sure of its spin.", "ωB97M-V": 1.81, "PBE0-D3(BJ)": 1.8, "r²SCAN-D4": 1.81, "B2GP-PLYP-D3(BJ)": 1.89, "CCSD(T)": 1.87}, {"member": "e⁻ + ZrClBr2 → ZrBr2 + Cl⁻ (X = Br)", "ωB97M-V": 1.65, "PBE0-D3(BJ)": 1.67, "r²SCAN-D4": 1.69, "B2GP-PLYP-D3(BJ)": 1.75, "CCSD(T)": 1.73}, {"member": "e⁻ + ZrCl(NH2)2 → Zr(NH2)2 + Cl⁻ (X = NH2, amido)", "note": "The methods disagree on the spin of Zr(NH2)2: the triplet is lower in PBE0-D3(BJ) and r²SCAN-D4, by up to 0.05 eV. The relaxed Zr(NH2)2 is taken as the singlet in every method. In ωB97M-V, Zr(NH2)2 is a mixture of spins (⟨S²⟩ is 0.58, against 0.00 for a pure singlet), and no energy is corrected for that.", "ωB97M-V": 1.89, "PBE0-D3(BJ)": 1.96, "r²SCAN-D4": 1.98, "B2GP-PLYP-D3(BJ)": 2.04, "CCSD(T)": 1.95}, {"member": "e⁻ + ZrCl(NMe2)2 → Zr(NMe2)2 + Cl⁻ (X = NMe2, dimethylamido)", "note": "The methods disagree on the spin of Zr(NMe2)2: the triplet is lower in r²SCAN-D4, by up to 0.03 eV. The relaxed Zr(NMe2)2 is taken as the singlet in every method. In ωB97M-V, Zr(NMe2)2 is a mixture of spins (⟨S²⟩ is 0.52, against 0.00 for a pure singlet), and no energy is corrected for that.", "ωB97M-V": 1.87, "PBE0-D3(BJ)": 1.93, "r²SCAN-D4": 1.92, "B2GP-PLYP-D3(BJ)": 2.04}, {"member": "e⁻ + ZrCl(OH)2 → Zr(OH)2 + Cl⁻ (X = OH, hydroxo)", "note": "The methods disagree on the spin of Zr(OH)2: the singlet is lower in ωB97M-V, by up to 0.05 eV. The relaxed Zr(OH)2 is taken as the triplet in every method.", "ωB97M-V": 1.93, "PBE0-D3(BJ)": 1.88, "r²SCAN-D4": 1.89, "B2GP-PLYP-D3(BJ)": 1.98, "CCSD(T)": 1.96}, {"member": "e⁻ + ZrCl(OMe)2 → Zr(OMe)2 + Cl⁻ (X = OMe, methoxo)", "note": "The methods disagree on the spin of Zr(OMe)2: the triplet is lower in PBE0-D3(BJ) and r²SCAN-D4, by up to 0.05 eV. The relaxed Zr(OMe)2 is taken as the singlet in every method. In ωB97M-V, Zr(OMe)2 is a mixture of spins (⟨S²⟩ is 0.52, against 0.00 for a pure singlet), and no energy is corrected for that.", "ωB97M-V": 1.85, "PBE0-D3(BJ)": 1.94, "r²SCAN-D4": 1.96, "B2GP-PLYP-D3(BJ)": 2.01, "CCSD(T)": 1.9}], "agreement": {"margin": 0.05, "all methods": {"on_each_member's_sign": {"agree": 8, "disagree": 0}, "on_each_pair's_order": {"agree": 17, "disagree": 2, "too_close_to_tell": 9}}, "PBE0-D3(BJ) against ωB97M-V": {"on_each_member's_sign": {"agree": 8, "disagree": 0}, "on_each_pair's_order": {"agree": 19, "disagree": 1, "too_close_to_tell": 8}, "mean_difference": 0.0112, "mean_absolute_difference_as_percent_of_the_mean_size": 2.7, "mean_absolute_difference_in_changes_between_members_as_percent_of_their_mean_size": 57.9}, "r²SCAN-D4 against ωB97M-V": {"on_each_member's_sign": {"agree": 8, "disagree": 0}, "on_each_pair's_order": {"agree": 18, "disagree": 1, "too_close_to_tell": 9}, "mean_difference": 0.0187, "mean_absolute_difference_as_percent_of_the_mean_size": 3.0, "mean_absolute_difference_in_changes_between_members_as_percent_of_their_mean_size": 64.5}, "B2GP-PLYP-D3(BJ) against ωB97M-V": {"on_each_member's_sign": {"agree": 8, "disagree": 0}, "on_each_pair's_order": {"agree": 19, "disagree": 1, "too_close_to_tell": 8}, "mean_difference": 0.119, "mean_absolute_difference_as_percent_of_the_mean_size": 6.6, "mean_absolute_difference_in_changes_between_members_as_percent_of_their_mean_size": 42.7}, "CCSD(T) against ωB97M-V": {"on_each_member's_sign": {"agree": 6, "disagree": 0}, "on_each_pair's_order": {"agree": 10, "disagree": 0, "too_close_to_tell": 5}, "mean_difference": 0.065, "mean_absolute_difference_as_percent_of_the_mean_size": 3.6, "mean_absolute_difference_in_changes_between_members_as_percent_of_their_mean_size": 27.2}}}, {"quantity": "the threshold at 0 K of dissociative ionisation, in eV", "methods_and_checks": ["A threshold is the least energy that an electron has to bring for the parts at rest, with no barrier or resonance calculated, and a negative one means that the step gives out energy. Single points in PySCF, in a triple-zeta basis with diffuse functions (quadruple zeta for CCSD(T)), on ωB97X-D3(BJ) structures, with a shared spin–orbit shift and, unless the value is vertical, zero-point energy. A member may never have been made. Each ion has the lowest form that any start reached. Other isomers weren't searched for, and may lie lower. The check that follows covers only the members that are marked as within it. On 16 measured thresholds of dissociative ionisation (of halomethanes, three hydrides and three carbonyls), ωB97M-V is off by a mean of 0.25 eV (2.1%), which passes the limit of 3% that was set beforehand, as do its trends."], "members": [{"member": "e⁻ + ZrCp2Cl → ZrCp2⁺ + Cl + 2 e⁻ (X = Cp)", "ωB97M-V": 10.47, "PBE0-D3(BJ)": 10.4, "r²SCAN-D4": 10.53, "B2GP-PLYP-D3(BJ)": 10.52}, {"member": "e⁻ + ZrH2Cl → ZrH2⁺ + Cl + 2 e⁻ (X = H)", "note": "ZrH2Cl keeps 1 imaginary mode, of up to 67i cm⁻¹, which pushing the atoms that way didn't remove.", "ωB97M-V": 12.22, "PBE0-D3(BJ)": 12.28, "r²SCAN-D4": 12.45, "B2GP-PLYP-D3(BJ)": 12.35, "CCSD(T)": 12.37}, {"member": "e⁻ + ZrClBr2 → ZrBr2⁺ + Cl + 2 e⁻ (X = Br)", "ωB97M-V": 12.38, "PBE0-D3(BJ)": 12.31, "r²SCAN-D4": 12.36, "B2GP-PLYP-D3(BJ)": 12.38, "CCSD(T)": 12.43}, {"member": "e⁻ + ZrCl(NH2)2 → Zr(NH2)2⁺ + Cl + 2 e⁻ (X = NH2, amido)", "ωB97M-V": 11.45, "PBE0-D3(BJ)": 11.4, "r²SCAN-D4": 11.47, "B2GP-PLYP-D3(BJ)": 11.47, "CCSD(T)": 11.51}, {"member": "e⁻ + ZrCl(NMe2)2 → Zr(NMe2)2⁺ + Cl + 2 e⁻ (X = NMe2, dimethylamido)", "ωB97M-V": 10.94, "PBE0-D3(BJ)": 10.86, "r²SCAN-D4": 10.91, "B2GP-PLYP-D3(BJ)": 10.87}, {"member": "e⁻ + ZrCl(OH)2 → Zr(OH)2⁺ + Cl + 2 e⁻ (X = OH, hydroxo)", "ωB97M-V": 11.56, "PBE0-D3(BJ)": 11.52, "r²SCAN-D4": 11.57, "B2GP-PLYP-D3(BJ)": 11.61, "CCSD(T)": 11.63}, {"member": "e⁻ + ZrCl(OMe)2 → Zr(OMe)2⁺ + Cl + 2 e⁻ (X = OMe, methoxo)", "ωB97M-V": 11.22, "PBE0-D3(BJ)": 11.15, "r²SCAN-D4": 11.18, "B2GP-PLYP-D3(BJ)": 11.18, "CCSD(T)": 11.23}], "agreement": {"margin": 0.05, "all methods": {"on_each_member's_sign": {"agree": 7, "disagree": 0}, "on_each_pair's_order": {"agree": 20, "disagree": 1}}, "PBE0-D3(BJ) against ωB97M-V": {"on_each_member's_sign": {"agree": 7, "disagree": 0}, "on_each_pair's_order": {"agree": 20, "disagree": 0, "too_close_to_tell": 1}, "mean_difference": -0.0457, "mean_absolute_difference_as_percent_of_the_mean_size": 0.5, "mean_absolute_difference_in_changes_between_members_as_percent_of_their_mean_size": 5.8}, "r²SCAN-D4 against ωB97M-V": {"on_each_member's_sign": {"agree": 7, "disagree": 0}, "on_each_pair's_order": {"agree": 20, "disagree": 1}, "mean_difference": 0.0329, "mean_absolute_difference_as_percent_of_the_mean_size": 0.5, "mean_absolute_difference_in_changes_between_members_as_percent_of_their_mean_size": 11.9}, "B2GP-PLYP-D3(BJ) against ωB97M-V": {"on_each_member's_sign": {"agree": 7, "disagree": 0}, "on_each_pair's_order": {"agree": 20, "disagree": 0, "too_close_to_tell": 1}, "mean_difference": 0.02, "mean_absolute_difference_as_percent_of_the_mean_size": 0.4, "mean_absolute_difference_in_changes_between_members_as_percent_of_their_mean_size": 9.6}, "CCSD(T) against ωB97M-V": {"on_each_member's_sign": {"agree": 5, "disagree": 0}, "on_each_pair's_order": {"agree": 10, "disagree": 0}, "mean_difference": 0.068, "mean_absolute_difference_as_percent_of_the_mean_size": 0.6, "mean_absolute_difference_in_changes_between_members_as_percent_of_their_mean_size": 9.7}}}, {"quantity": "the threshold at 0 K of dissociative attachment, with the electron on what remains, in eV", "methods_and_checks": ["A threshold is the least energy that an electron has to bring for the parts at rest, with no barrier or resonance calculated, and a negative one means that the step gives out energy. Single points in PySCF, in a triple-zeta basis with diffuse functions (quadruple zeta for CCSD(T)), on ωB97X-D3(BJ) structures, with a shared spin–orbit shift and, unless the value is vertical, zero-point energy. A member may never have been made. Each ion has the lowest form that any start reached. Other isomers weren't searched for, and may lie lower. Thresholds of attachment aren't checked against measurements."], "members": [{"member": "e⁻ + ZrCp2Cl → ZrCp2⁻ + Cl (X = Cp)", "ωB97M-V": 5.01, "PBE0-D3(BJ)": 4.72, "r²SCAN-D4": 4.69, "B2GP-PLYP-D3(BJ)": 4.96}, {"member": "e⁻ + ZrH2Cl → ZrH2⁻ + Cl (X = H)", "note": "ZrH2Cl keeps 1 imaginary mode, of up to 67i cm⁻¹, which pushing the atoms that way didn't remove. In the reference determinant of B2GP-PLYP-D3(BJ), ZrH2⁻ is a mixture of spins (⟨S²⟩ is 1.32, against 0.75 for a pure doublet), which makes B2GP-PLYP-D3(BJ) less sure.", "ωB97M-V": 4.65, "PBE0-D3(BJ)": 4.64, "r²SCAN-D4": 4.66, "B2GP-PLYP-D3(BJ)": 4.81, "CCSD(T)": 4.54}, {"member": "e⁻ + ZrClBr2 → ZrBr2⁻ + Cl (X = Br)", "note": "The methods disagree on the spin of ZrBr2⁻: the quartet is lower in PBE0-D3(BJ) and r²SCAN-D4, by up to 0.22 eV. The relaxed ZrBr2⁻ is taken as the doublet in every method.", "ωB97M-V": 3.6, "PBE0-D3(BJ)": 3.85, "r²SCAN-D4": 4.07, "B2GP-PLYP-D3(BJ)": 3.73, "CCSD(T)": 3.59}, {"member": "e⁻ + ZrCl(NH2)2 → Zr(NH2)2⁻ + Cl (X = NH2, amido)", "note": "In the reference determinant of B2GP-PLYP-D3(BJ), Zr(NH2)2⁻ is a mixture of spins (⟨S²⟩ is 0.95, against 0.75 for a pure doublet), which makes B2GP-PLYP-D3(BJ) less sure.", "ωB97M-V": 4.99, "PBE0-D3(BJ)": 5.03, "r²SCAN-D4": 5.14, "B2GP-PLYP-D3(BJ)": 5.05, "CCSD(T)": 4.85}, {"member": "e⁻ + ZrCl(NMe2)2 → Zr(NMe2)2⁻ + Cl (X = NMe2, dimethylamido)", "note": "In the reference determinant of B2GP-PLYP-D3(BJ), Zr(NMe2)2⁻ is a mixture of spins (⟨S²⟩ is 0.98, against 0.75 for a pure doublet), which makes B2GP-PLYP-D3(BJ) less sure.", "ωB97M-V": 5.1, "PBE0-D3(BJ)": 5.14, "r²SCAN-D4": 5.18, "B2GP-PLYP-D3(BJ)": 5.22}, {"member": "e⁻ + ZrCl(OH)2 → Zr(OH)2⁻ + Cl (X = OH, hydroxo)", "ωB97M-V": 4.86, "PBE0-D3(BJ)": 4.96, "r²SCAN-D4": 5.05, "B2GP-PLYP-D3(BJ)": 4.91, "CCSD(T)": 4.75}, {"member": "e⁻ + ZrCl(OMe)2 → Zr(OMe)2⁻ + Cl (X = OMe, methoxo)", "ωB97M-V": 4.81, "PBE0-D3(BJ)": 4.89, "r²SCAN-D4": 4.99, "B2GP-PLYP-D3(BJ)": 4.88, "CCSD(T)": 4.73}], "agreement": {"margin": 0.05, "all methods": {"on_each_member's_sign": {"agree": 7, "disagree": 0}, "on_each_pair's_order": {"agree": 15, "disagree": 2, "too_close_to_tell": 4}}, "PBE0-D3(BJ) against ωB97M-V": {"on_each_member's_sign": {"agree": 7, "disagree": 0}, "on_each_pair's_order": {"agree": 17, "disagree": 2, "too_close_to_tell": 2}, "mean_difference": 0.03, "mean_absolute_difference_as_percent_of_the_mean_size": 2.5, "mean_absolute_difference_in_changes_between_members_as_percent_of_their_mean_size": 34.8}, "r²SCAN-D4 against ωB97M-V": {"on_each_member's_sign": {"agree": 7, "disagree": 0}, "on_each_pair's_order": {"agree": 15, "disagree": 2, "too_close_to_tell": 4}, "mean_difference": 0.109, "mean_absolute_difference_as_percent_of_the_mean_size": 4.2, "mean_absolute_difference_in_changes_between_members_as_percent_of_their_mean_size": 52.4}, "B2GP-PLYP-D3(BJ) against ωB97M-V": {"on_each_member's_sign": {"agree": 7, "disagree": 0}, "on_each_pair's_order": {"agree": 18, "disagree": 0, "too_close_to_tell": 3}, "mean_difference": 0.0771, "mean_absolute_difference_as_percent_of_the_mean_size": 1.9, "mean_absolute_difference_in_changes_between_members_as_percent_of_their_mean_size": 15.7}, "CCSD(T) against ωB97M-V": {"on_each_member's_sign": {"agree": 5, "disagree": 0}, "on_each_pair's_order": {"agree": 9, "disagree": 0, "too_close_to_tell": 1}, "mean_difference": -0.09, "mean_absolute_difference_as_percent_of_the_mean_size": 2.0, "mean_absolute_difference_in_changes_between_members_as_percent_of_their_mean_size": 9.7}}}]}